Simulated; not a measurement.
{"formula": "LaPt3Al6", "space_group": "P2_1/m", "property": "orbital make-up of the electronic states", "method": {"name": "r²SCAN, with Löwdin's projections of the states", "program": "our DFT code", "known_error": "In our tests on 61 crystals, our DFT code and VASP agreed within 0.05 eV on a centre and 1 point on a share nine times in ten, but another choice of orbitals often changes a share by 10 to 60% of itself, and typically moves a centre by 0.1 eV, or by 0.3 for an early metal's d and 0.7 for a metal's p."}, "notes": ["Our DFT code projects the states on free atoms' orbitals, made orthogonal by Löwdin's method, and our own script averages over energy, so counts and shares are approximate.", "A shell's centre is the mean energy of the middle 80% of its filled states, over all its element's atoms, and its marks are the means around their 10% and 90% points. Its count includes its share of the bonds, so a formally empty shell has one too.", "Energies are from the Fermi level, and states are counted down to −12 eV, or −17 for La 5d and Al 3p. A shell may have gaps between its marks, so its centre is a mean and needn't be a level. Weight in a distant band can pull a mark far out, and the centre too.", "Densities of states are of both spins, and are converged to about 5%, except beside narrow peaks and in dips. Those at the Fermi level are averaged over about 0.1 eV, so beside a steep edge they take in its tail.", "The rest of the states lies in shells that aren't named, such as most elements' outer s, or in no orbital, as between the atoms. Most metals' empty p shells aren't projected on, so their neighbours' counts and shares take in part of that weight.", "The d shell of La is wide enough to take in part of the neighbours' states, so its weight in the filled states and at the Fermi level can be too high.", "The f shell of La is empty in the free atom, so its count is mixed in from other states, and its weight in the filled states and at the Fermi level depends much on the projection.", "These states are calculated without spin–orbit coupling, which would split Pt 5d."], "structure": {"cell": {"a": 8.876, "b": 4.301, "c": 9.546, "beta": 91.94}, "sites": [["La", "2e", 0.0515, 0.25, 0.302], ["Pt", "2e", 0.179, 0.25, 0.8955], ["Pt", "2e", 0.3982, 0.25, 0.1584], ["Pt", "2e", 0.714, 0.25, 0.4793], ["Al", "2e", 0.2123, 0.25, 0.6315], ["Al", "2e", 0.4307, 0.25, 0.4248], ["Al", "2e", 0.4655, 0.25, 0.9102], ["Al", "2e", 0.6857, 0.25, 0.2074], ["Al", "2e", 0.6964, 0.25, 0.7385], ["Al", "2e", 0.8939, 0.25, 0.9682]], "relaxed_in": "r²SCAN", "starting_structure": "a calculated one from the Alexandria database"}, "values": {"filled_shells": {"La 5d": {"electrons_per_atom": 2.2, "centre_eV": -2.13, "lower_mark_eV": -6.1, "upper_mark_eV": -0.3}, "La 4f": {"electrons_per_atom": 0.1, "centre_eV": -1.75, "lower_mark_eV": -5.0, "upper_mark_eV": -0.2}, "Pt 5d": {"electrons_per_atom": 9.0, "centre_eV": -4.18, "lower_mark_eV": -5.8, "upper_mark_eV": -2.5}, "Al 3p": {"electrons_per_atom": 2.1, "centre_eV": -3.62, "lower_mark_eV": -7.8, "upper_mark_eV": -0.5}}, "states_at_the_fermi_level_per_eV_per_atom": 0.35, "mean_states_per_eV_per_atom_in_ranges_from_the_fermi_level": {"−1.5 to 0 eV": 0.45, "−0.3 to 0 eV": 0.42, "0 to 0.3 eV": 0.32, "0 to 1.5 eV": 0.28}, "shares_at_the_fermi_level_percent": {"Al 3p": 50, "La 5d": 20, "Pt 5d": 15, "La 4f": 2, "the rest": 13}, "states_at_the_fermi_level_per_eV_per_atom_of_its_element": {"La 5d": 0.72, "La 4f": 0.083, "Pt 5d": 0.18, "Al 3p": 0.29}}, "ground_state": {"method": "r²SCAN", "program": "our DFT code", "energy_above_hull_meV_per_atom": 79, "magnetic_order": "none"}, "notes_on_the_results": {"notes": ["Within 1.5 eV of the Fermi level the density of states, per eV and atom and averaged over about 0.1 eV, is highest (0.52) at −0.70 eV. Within 1.5 eV of the Fermi level it is lowest (0.24) at the upper end of that range."]}, "run_times": {"this_property": ["Our DFT code, r²SCAN single point with density of states (20 atoms, 128 k-points, 840-point k-mesh for the density of states): 65 s on 16 vCPUs (AMD EPYC)."]}}